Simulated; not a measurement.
{"formula": "C4H32N2O20P4Zn", "space_group": "P-1", "property": "spin–orbit splittings at the band edges", "method": {"name": "r²SCAN with spin–orbit coupling", "program": "dft", "known_error": "In our tests on 11 semiconductors with no atom heavier than tellurium, r²SCAN's split-off energies were typically 5% under the measured ones (in Carrier and Wei, arXiv:cond-mat/0403409), while its gaps are usually too narrow, and its spin splittings have had only one test against measurement (Sakano et al., arXiv:1205.3005)."}, "notes": ["The bands, and so the gap, were made self-consistent with spin–orbit coupling, with no atom moved.", "The crystal has an inversion, which with time reversal keeps every level twofold, so no band's spins are split.", "The remaining notes are on the crystal's structure and ground state.", "In a crystal of molecules, the gap in r²SCAN+rVV10 was typically 35 to 45% narrower than by G₀W₀ in our tests."], "structure": {"cell": {"a": 5.6, "b": 9.28, "c": 10.592, "alpha": 96.63, "beta": 90.81, "gamma": 101.69}, "sites": [["N", "2i", 0.3929, 0.2887, 0.7226], ["H", "2i", 0.1299, 0.5923, 0.7687], ["H", "2i", 0.1876, 0.4528, 0.4528], ["H", "2i", 0.1686, 0.0162, 0.3484], ["H", "2i", 0.2003, 0.9145, 0.7906], ["H", "2i", 0.2088, 0.4777, 0.0352], ["H", "2i", 0.2327, 0.1904, 0.3842], ["H", "2i", 0.2183, 0.9449, 0.5703], ["H", "2i", 0.3023, 0.131, 0.1767], ["H", "2i", 0.3164, 0.2327, 0.0655], ["H", "2i", 0.3434, 0.8718, 0.9031], ["H", "2i", 0.3386, 0.1736, 0.6999], ["H", "2i", 0.372, 0.5691, 0.6677], ["H", "2i", 0.407, 0.5656, 0.8342], ["H", "2i", 0.4586, 0.9461, 0.6479], ["H", "2i", 0.5088, 0.3284, 0.6529], ["H", "2i", 0.5063, 0.3111, 0.8039], ["Zn", "1a", 0, 0, 0], ["C", "2i", 0.1819, 0.366, 0.736], ["C", "2i", 0.2788, 0.5336, 0.7523], ["P", "2i", 0.0086, 0.6924, 0.4117], ["P", "2i", 0.0218, 0.3072, 0.8786], ["O", "2i", 0.0139, 0.8582, 0.1328], ["O", "2i", 0.0874, 0.8575, 0.4269], ["O", "2i", 0.1805, 0.3501, 0.4817], ["O", "2i", 0.1785, 0.8756, 0.8735], ["O", "2i", 0.2003, 0.6247, 0.106], ["O", "2i", 0.2041, 0.6017, 0.4118], ["O", "2i", 0.2199, 0.3755, 0.9896], ["O", "2i", 0.2717, 0.1086, 0.3273], ["O", "2i", 0.3063, 0.9837, 0.6524], ["O", "2i", 0.3356, 0.1351, 0.0849]], "relaxed_in": "r²SCAN+rVV10", "starting_structure": "a measured one from the Crystallography Open Database"}, "values": {"r²SCAN_gap_without_the_coupling_eV": 5.92, "r²SCAN_gap_with_the_coupling_eV": 5.92, "valence_top_at": "Γ", "conduction_bottom_at": "Γ", "valence_spin_splitting_meV": 0, "valence_spin_splitting_coefficient_α_eV_Å": 0, "conduction_spin_splitting_meV": 0, "conduction_spin_splitting_coefficient_α_eV_Å": 0}, "ground_state": {"method": "r²SCAN+rVV10", "program": "dft", "energy_above_hull_meV_per_atom": 66, "magnetic_order": "none"}, "notes_on_the_results": {"notes": ["Without the coupling, neither edge is a threefold level that lies clear of the other bands, so no split-off energy is given."]}, "run_times": {"this_property": ["r²SCAN single point, 2 runs (63 atoms): 7 s (16 k-points) and 35 s (84 k-points) on 16 vCPUs (Intel Xeon).", "r²SCAN single point with band energies, 2 runs (63 atoms, 16 k-points): 6 s (bands at 15 k-points) and 14 s (bands at 80 k-points) on 16 vCPUs (AMD EPYC).", "r²SCAN+SOC single point with band energies (63 atoms, 16 k-points, with a search for the band edges over many further k-points): 27 s on 16 vCPUs (Intel Xeon).", "Together these used 24 vCPU-minutes."]}}